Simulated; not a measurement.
{"formula": "Hf2NbFe8Al", "space_group": "R3m", "property": "plasma frequency and Fermi velocity", "method": {"name": "r²SCAN", "program": "The DFT code and BoltzTraP2 26.3.1", "known_error": "In our tests on 28 metals, its plasma frequencies missed the measured ones by 13% in the median and were mostly too high, most of all in the magnets Fe and FeSn, at 1.7 and 2.6 times the measured."}, "notes": ["BoltzTraP2 interpolated the bands from 144 irreducible k-points. The sums over the Fermi surface are at 300 K, without spin–orbit coupling. The plasma frequency is Drude's, unscreened. All electrons are taken to have one mean free path λ, which isn't calculated. Correlations that make electrons heavier are left out.", "These are the figures of the magnetic order that is given, and can change much with that order.", "The remaining notes are on the crystal's structure and ground state.", "r²SCAN puts the magnetic metals Cr, Fe and Co too low in energy beside many of their compounds, so one that has been made can seem unstable, most of all where that element is among its competing phases.", "r²SCAN can give a metal moments that are too large, or that the real one lacks, and can choose the wrong order."], "values": {"plasma_frequency_eV": 3.0, "rms_fermi_velocity_1e5_m_per_s": 2.94, "resistivity_times_mean_free_path_1e-16_ohm_m2": 17.0, "lowest_plasma_frequency_eV": 2.95, "highest_plasma_frequency_eV": 3.11, "resistivity_times_mean_free_path_along_best_axis_1e-16_ohm_m2": 17.0, "resistivity_times_mean_free_path_along_worst_axis_1e-16_ohm_m2": 17.0, "spin_polarisation_of_current_percent": 9}, "structure": {"cell": {"a": 4.887, "c": 23.946}, "sites": [["Hf", "3a", 0, 0, 0], ["Hf", "3a", 0, 0, 0.1279], ["Nb", "3a", 0, 0, 0.5063], ["Fe", "3a", 0, 0, 0.3143], ["Fe", "3a", 0, 0, 0.815], ["Fe", "9b", 0.167, 0.833, 0.3979], ["Fe", "9b", 0.1672, 0.8328, 0.8985], ["Al", "3a", 0, 0, 0.6279]], "relaxed_in": "r²SCAN", "starting_structure": "a calculated one, made by putting other elements into a structure from the Materials Project or the Crystallography Open Database and relaxing it with the learned potential PET-OMat"}, "ground_state": {"method": "r²SCAN", "program": "dft", "energy_above_hull_meV_per_atom": 31, "magnetic_order": "ferrimagnetic"}, "notes_on_the_results": {"notes": ["The plasma frequency is 2.95 eV in the ab plane and 3.11 along c, with a root mean square of 3.00.", "The mean plasma frequency is 2.21 eV for the majority spin and 2.03 eV for the minority spin, which add in squares. In these sums the two spins have 0.26 and 0.29 states per eV and atom, with root-mean-square velocities of 3.15 and 2.74 × 10⁵ m/s. With one relaxation time, the current's spin polarisation is 9%, in favour of the majority spin."]}, "run_times": {"this_property": ["r²SCAN single point with band energies, 3 runs (12 atoms, 500 k-points, spin-polarised): from 25 s (bands at 58 k-points) to 79 s (bands at 320 k-points) on 16 vCPUs (AMD EPYC), summing to 2.3 min.", "BoltzTraP2, band interpolation and Boltzmann transport, 2 runs (12 atoms, 15 bands): 6 s (58 irreducible k-points) and 6 s (144 irreducible k-points) on 4 vCPUs (Intel Xeon).", "Together these used 37 vCPU-minutes."]}}